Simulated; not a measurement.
{"formula": "Ba4Y2Fe2O11", "space_group": "Pmc2_1", "property": "magnetic ground state among collinear orders", "method": {"name": "r²SCAN+U (U = 2.5 eV on Fe)", "program": "dft", "known_error": "On oxides and halides with a U in our tests, it told rightly whether a magnet has a net moment or is an antiferromagnet in 158 of 184, missed measured ordered moments by 0.3 μB on average, and gave an order to 10 of 11 that really have none. Its competing phases and elements may have used one too. Put on one zero, their energies agreed within 0.13 meV per atom in nine of ten, but about one magnetic run in fifty ended in another state."}, "notes": ["The moments are spins alone, and a site's is that within a sphere whose radius is about 0.4 of its atom's shortest bond.", "A label such as Fe1 counts that element's sites, in the structure's order.", "In our tests on oxides, the gap in r²SCAN with a U missed measured ones by 0.5 eV on average, and was about as often too wide as too narrow."], "caution": "Some of these results are doubtful; see the notes after them.", "values": {"magnetic_order": "ferrimagnetic", "kind_of_order_is_decided_in_this_method": true, "net_moment_μB_per_formula_unit": 0.0, "site_moments_μB": {"Fe1": 3.23, "Fe2": -3.08, "O1": 0.04, "O3": 0.18, "O6": -0.12, "O7": -0.12, "O9": -0.08}, "list_of_orders": [{"order": "the ground state's order (spins opposed in none of the Fe1–Fe1 pairs at 4.51 Å, none of the Fe2–Fe2 pairs at 4.91 Å and all of the Fe1–Fe2 pairs at 5.60 Å)", "energy_meV_per_magnetic_atom": -2.0}, {"order": "spins opposed in none of the Fe1–Fe1 pairs at 4.51 Å, all of the Fe2–Fe2 pairs at 4.91 Å and all of the Fe1–Fe2 pairs at 5.60 Å", "energy_meV_per_magnetic_atom": -1.7}, {"order": "spins opposed in none of the Fe1–Fe1 pairs at 4.51 Å, all of the Fe2–Fe2 pairs at 4.91 Å and half of the Fe1–Fe2 pairs at 5.60 Å", "energy_meV_per_magnetic_atom": -0.8}, {"order": "parallel spins", "energy_meV_per_magnetic_atom": 0}, {"order": "spins opposed in all of the Fe1–Fe1 pairs at 4.51 Å, none of the Fe2–Fe2 pairs at 4.91 Å and all of the Fe1–Fe2 pairs at 5.60 Å", "energy_meV_per_magnetic_atom": 4.3}]}, "structure": {"cell": {"a": 8.117, "b": 12.127, "c": 6.06}, "sites": [["Ba", "4c", 0.2276, 0.1071, 0], ["Ba", "4c", 0.2378, 0.3685, 0.4735], ["Y", "2a", 0, 0.3738, 0.9747], ["Y", "2b", 0.5, 0.1253, 0.502], ["Fe", "2a", 0, 0.1379, 0.485], ["Fe", "2b", 0.5, 0.3408, 0.9761], ["O", "2a", 0, 0.0199, 0.2951], ["O", "2a", 0, 0.2364, 0.729], ["O", "2a", 0, 0.2534, 0.2499], ["O", "2a", 0, 0.4873, 0.698], ["O", "2b", 0.5, 0.0198, 0.7909], ["O", "2b", 0.5, 0.2529, 0.2154], ["O", "2b", 0.5, 0.2912, 0.6982], ["O", "4c", 0.2276, 0.1286, 0.5083], ["O", "4c", 0.2929, 0.3939, 0.9911]], "relaxed_in": "r²SCAN+U (U = 2.5 eV on Fe)", "starting_structure": "a measured one from the Crystallography Open Database"}, "ground_state": {"method": "r²SCAN+U", "program": "dft", "energy_above_hull_meV_per_atom": 12}, "notes_on_the_results": {"notes": ["By their coarse meshes of k-points, the list's energies can be several meV off.", "Spins are parallel out to 4.91 Å, and opposed in all of the Fe1–Fe2 pairs at 5.60 Å and in all at 5.66 Å.", "This is the lowest state found from 17 collinear starts. The list's distances and energies, per Fe, are from rougher runs with fewer k-points, on the structure relaxed from parallel spins. With the full k-points, and relaxed only where that promised a gain, this state lies 2.0 meV per Fe below parallel spins. Relaxing this order promised next to no gain, so its structure is the one to which the parallel start relaxed. The list leaves out further states, from −0.5 up.", "The electrons with a U may settle in several states, and this is the lowest that a search found in this cell."]}}